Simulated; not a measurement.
{"formula": "Ag2F", "space_group": "P-3m1", "property": "dilute substitutional solute", "of": {"solute": "Te"}, "method": {"name": "r²SCAN supercell, relaxed in a fixed cell and corrected for its strain", "program": "dft", "known_error": "In pure non-magnetic metals, plain r²SCAN missed 22 measured heats of solution by 0.13 eV on average and up to 0.5, 32 changes of volume by 0.6 Å³ and up to 3.8, with transition metals' the worst, and 18 bindings with a vacancy by 0.07 eV and up to 0.2, and all three heats at saturation were 0.3 to 0.7 eV too high; no compound was checked."}, "notes": ["One atom of Te took the place of one of Ag or F in a supercell of 48 atoms that repeats every 9.8 Å, and the atoms were relaxed in the fixed cell. Each of two unlike sites was calculated."], "structure": {"cell": {"a": 2.995, "c": 5.723}, "sites": [["Ag", "2d", "1/3", "2/3", 0.3068], ["F", "1a", 0, 0, 0]], "relaxed_in": "r²SCAN", "starting_structure": "a measured one from the Crystallography Open Database"}, "values": {"replaces": "Ag", "heat_of_solution_from_its_element_eV": 0.06, "chemical_potential_of_the_replaced_atom_for_that_heat_from_its_element_eV": -0.2, "heat_of_solution_at_saturation_eV": 1.28, "change_of_volume_Å3_per_solute_atom": 12.3}, "ground_state": {"method": "r²SCAN", "program": "dft", "energy_above_hull_meV_per_atom": 0, "magnetic_order": "none"}, "notes_on_the_results": {"notes": ["Its heat of solution on Ag is 0.06 eV, counted from trigonal Te (space group P3_121). That is for the growth of the host that favours the solute most, with a chemical potential, counted from the element at 0 K, of −0.20 eV for Ag, in equilibrium with solid Ag₅F₄ from our own calculations. The heat would be 1.16 eV on F, in the growth that favours each. So those differences needn't be site preferences. The Te prefers the site of Ag to that of F by 1.50 eV where the host is grown poorest in Ag, and the site of Ag to that of F by 0.91 eV where it is poorest in F. At saturation the heat on Ag is 1.28 eV, with chemical potentials, counted from the elements at 0 K, of −1.03 eV for Te and 0.00 eV for Ag, in equilibrium with elemental Ag and solid AgTeF₅ (structure by analogy). That heat depends on how stable solid AgTeF₅ really is, for which only a predicted structure was used. The higher the heat at saturation, the less dissolves.", "With the Te on Ag, relaxing moves the nearest atoms: 3 F by 0.22 Å outwards on average; 3 Ag by 0.14 Å outwards on average. The Te ends 0.33 Å off the site, and as nearest neighbours has 9 Ag at 2.70 to 3.08 Å and 3 F at 2.91 to 2.96 Å. By the cell's stress and the host's bulk modulus, each atom of Te would swell the crystal by 12.3 Å³, or 83% of a mean atom's volume. For the fixed cell's strain, 0.04 eV has been taken off its energy there. For a large misfit, larger cells changed the heats by up to 0.2 eV in our three tests, and may change them by more. This state has no moments, and no run started with one on the solute.", "On F the Te would change the volume by +23.8 Å³, and has 6 Ag at 2.69 Å and 6 F at 3.21 Å.", "No site between the atoms was calculated. Each cell was relaxed again after the Te had been pushed 0.3 Å off its place, so that no symmetry could hold it. That gained no more than 0.02 eV. A lower form may still have been missed. Zero-point motion and the entropy of vibrations are left out."]}, "run_times": {"this_property": ["Choice of a supercell: 3 s on 16 vCPUs (AMD EPYC).", "r²SCAN single point, 3 runs (3 atoms, 3,456 k-points): 20 to 23 s each on 4 vCPUs (AMD EPYC), summing to 65 s.", "r²SCAN single point, 4 runs (48 atoms): from 32 s (3×3×3 k-mesh, spin-polarised) to 2.3 min (6×6×6 k-mesh) on 16 vCPUs (AMD EPYC), summing to 5.5 min.", "r²SCAN relaxation in a fixed cell, 6 runs (48 atoms, 3×3×3 k-mesh): from 25 s (4 steps) to 72 s (5 steps) on 16 vCPUs (AMD EPYC), summing to 5.0 min.", "Together these used 2.9 vCPU-hours.", "Its runs, timed or not, include those on the perfect crystal, but not any shared ones behind its elements' energies and its competing phases."]}}